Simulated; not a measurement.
{"formula": "ScZnAl2", "space_group": "Ama2", "property": "plasma frequency and Fermi velocity", "method": {"name": "r²SCAN", "program": "The DFT code and BoltzTraP2 26.3.1", "known_error": "In our tests on 28 metals, its plasma frequencies missed the measured ones by 13% in the median and were mostly too high, most of all in the magnets Fe and FeSn, at 1.7 and 2.6 times the measured."}, "notes": ["BoltzTraP2 interpolated the bands from 656 irreducible k-points. The sums over the Fermi surface are at 300 K, without spin–orbit coupling. The plasma frequency is Drude's, unscreened. All electrons are taken to have one mean free path λ, which isn't calculated. Correlations that make electrons heavier are left out."], "caution": "The crystal's structure or ground state is in some doubt; see the notes after the results.", "structure": {"cell": {"a": 4.647, "b": 10.04, "c": 5.76}, "sites": [["Sc", "4b", 0.25, 0.166, 0], ["Zn", "4b", 0.25, 0.4192, 0.2404], ["Al", "4b", 0.25, 0.1571, 0.5011], ["Al", "4b", 0.25, 0.4193, 0.759]], "relaxed_in": "r²SCAN", "starting_structure": "a calculated one from the Open Quantum Materials Database"}, "values": {"plasma_frequency_eV": 4.58, "rms_fermi_velocity_1e5_m_per_s": 6.15, "resistivity_times_mean_free_path_1e-16_ohm_m2": 16.0, "lowest_plasma_frequency_eV": 4.44, "highest_plasma_frequency_eV": 4.65, "resistivity_times_mean_free_path_along_best_axis_1e-16_ohm_m2": 14.6, "resistivity_times_mean_free_path_along_worst_axis_1e-16_ohm_m2": 17.3}, "ground_state": {"method": "r²SCAN", "program": "dft", "energy_above_hull_meV_per_atom": 47, "magnetic_order": "none"}, "notes_on_the_results": {"notes": ["The plasma frequency is 4.65 eV along c, 4.64 along b and 4.44 along a, with a root mean square of 4.58. On their own k-mesh, these sums have 0.36 states per eV and atom at the Fermi level.", "The resistivity times λ is 14.6 × 10⁻¹⁶ Ω m² along a, 16.4 along b and 17.3 along c, with a harmonic mean of 16.0.", "The remaining notes are on the crystal's structure and ground state.", "Another structure of this formula, one from Alexandria in space group P4/mmm, lies 44 meV per atom below the crystal."]}, "run_times": {"this_property": ["r²SCAN single point with band energies (8 atoms, 336 k-points, bands at 105 k-points): 32 s on 4 vCPUs (Intel Xeon).", "r²SCAN single point with band energies, 4 runs (8 atoms, 336 k-points): from 7 s (bands at 656 k-points) to 42 s (bands at 320 k-points) on 16 vCPUs, summing to 85 s.", "BoltzTraP2, band interpolation and Boltzmann transport, 3 runs (8 atoms, 4 bands): from 8 s (105 irreducible k-points) to 9 s (656 irreducible k-points) on 4 vCPUs (AMD EPYC), summing to 25 s.", "Together these used 26 vCPU-minutes."]}}